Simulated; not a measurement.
{"material": "amorphous SiO₂/largely crystalline HfO₂ with an oxide layer of 50% Gd and 50% Sm", "family": "dipole layers between amorphous silica and largely crystalline hafnia", "design": {"dopant": "Sm", "codopant": "Gd", "share": 50}, "added_cations_1e14_per_cm2": {"Gd": 3.63, "Sm": 3.63}, "method": "Learned potentials made this structure. NEP89 quenched the two films, and PET-MAD relaxed them, and then, with every mass set to 25 u, melted the middle of the stack at 5000 K, held it at 3200 K for 4.5 ps, cooled it to 1400 K in 9 ps and then to 100 K, and relaxed it. r²SCAN in VASP at 420 eV (PAW, Γ point, dipole correction) then relaxed it for up to 12 steps, towards 0.12 eV/Å. Atoms tagged 0 stayed where the potentials put them, and those tagged 2 moved as one body. A threshold shift is the vacuum step of a blank, which is the same stack with a layer of HfO₂, less this stack's. The learned potential is poor for open 4f shells, so it melted Y in place of Gd, and only the DFT relaxation tells the two apart. There Gd is trivalent, with its 4f electrons held in the core, so their levels are left out of the gap. The learned potential is poor for open 4f shells, so it melted Y in place of Sm, and only the DFT relaxation tells the two apart. There Sm is trivalent, with its 4f electrons held in the core, so their levels are left out of the gap. Our DFT code has no PAW file of Eu, Gd or Yb with 4f in the core, so VASP calculated these cells. The undoped ones are our DFT code's.", "check_against_measurements": "This method missed its check: for six elements, differences between mean shifts were 0.32 V off, where 0.25 was allowed and predicting no change gives 0.44. That supports a large change's direction, and not its size. The other quantities are unchecked. Measured with Gd alone, in other stacks: about −0.35 V from a cap of unknown dose, though +0.11 V without the gate's silicon overlayer (Caraveo-Frescas et al., Applied Physics Letters, 2012). No measured shift was compared for Sm.", "limits": "There is no silicon channel, gate metal or fixed charge, and the layer was put at the interface by hand. The potentials have no explicit long-range electrostatics. PET-MAD's energies favour large dipoles more than r²SCAN's do, so it probably exaggerates differences between layers. The slab's free faces can set its gap. The melt's height is fixed by an assumed volume for each oxide, which the added thickness mostly repeats.", "note": "This is one small glass. Its step scatters from glass to glass by 0.6 to 1.2 V, depending on the layer, so only the mean of many is a prediction. A state's shares are of its weight inside VASP's PAW spheres, and another division would give other shares.", "caution": "Some of these results are doubtful; see the notes after them.", "zero_of_the_shifts": "The blank only adds HfO₂ to HfO₂, which should shift nothing, yet its vacuum step lies 0.26 ± 0.05 V from that of the stack with no layer, for an unknown cause. So the zero of these shifts is unsure by about that much, and those from the blank were mostly more negative than the measured ones.", "threshold_shift_of_all_cells_V": {"mean": -0.564, "standard_error": 0.083, "cells": 127, "mean_from_the_stack_with_no_layer": -0.296}, "r2SCAN": {"vacuum_step_hafnia_less_silica_eV": -0.246, "slab_gap_eV": 3.621, "highest_filled_state_shares": {"Si": 0.0, "O": 0.87, "Hf": 0.01, "Gd": 0.01, "Sm": 0.11}, "lowest_empty_state_shares": {"Si": 0.47, "O": 0.51, "Hf": 0.0, "Gd": 0.01, "Sm": 0.01}, "threshold_shift_V": -1.537, "largest_force_left_eV_per_angstrom": 0.284, "dopants": {"Gd": {"effective_coordination_number": 5.66, "oxygen_bond_angstrom": 2.328, "share_of_its_oxygens_on_Si": 0.35, "share_of_its_oxygens_on_Hf": 0.6}, "Sm": {"effective_coordination_number": 5.29, "oxygen_bond_angstrom": 2.335, "share_of_its_oxygens_on_Si": 0.4, "share_of_its_oxygens_on_Hf": 0.45}}, "Si_O_Si_bridges": 43, "oxygens_on_one_Si": 9, "O_O_bonds": 0}, "structure_from_the_learned_potentials": {"cell_angstrom": [10.5, 10.5, 29.0], "elements": "Si Si Si O O Si O Si O O O O O Si O Si O Si O O O Si O O Si O O O O O Si Si Si O Si Si O Si O O O O Si O Si O O O O O Si Si O O O Si Si O O O Si O O Si O O O O O O O O O O Hf O Hf Hf Hf O O Hf O O O O O O Hf Hf O Hf Hf O O Hf Hf O O Hf Hf Hf O O O Hf O Hf O Hf Hf O O O O O Hf O O Hf O O O O O O O O O O Hf O O O O O Hf O O Hf O O O Hf Gd O O O O O O O Sm Gd Sm O O Gd Sm O Sm O Gd O", "tags": "01111111100001010101110111110010001100111110011111000000000100001001011121112222112112211221212212122121211122121112112211112121121122212122222111111111111111111111", "positions_angstrom": [[6.223, 4.49, 6.416], [6.031, 4.312, 9.564], [8.392, 2.576, 10.625], [2.821, 1.836, 11.583], [10.218, 7.888, 13.61], [1.17, 5.717, 10.806], [0.906, 4.899, 9.421], [9.812, 7.544, 12.115], [10.248, 6.103, 11.508], [4.187, 0.811, 5.766], [7.568, 8.087, 5.868], [6.368, 3.982, 7.944], [7.666, 4.291, 5.668], [4.406, 8.54, 12.318], [9.73, 7.758, 7.349], [4.351, 2.402, 11.254], [4.166, 2.169, 7.96], [9.28, 3.02, 13.6], [9.373, 4.705, 7.603], [8.964, 2.463, 12.115], [5.071, 2.66, 12.648], [2.539, 0.307, 12.116], [4.89, 8.663, 6.221], [1.422, 0.188, 13.244], [7.362, 8.941, 12.14], [6.077, 5.957, 9.889], [8.184, 7.584, 11.914], [6.819, 9.139, 10.469], [3.679, 10.112, 8.059], [10.27, 10.38, 7.076], [7.321, 10.373, 9.299], [9.988, 9.17, 8.09], [6.169, 7.696, 6.676], [6.127, 0.39, 8.241], [5.926, 7.566, 9.82], [1.601, 4.538, 13.508], [9.416, 6.224, 5.319], [9.2, 7.764, 5.814], [9.594, 3.048, 9.691], [0.019, 4.078, 13.59], [4.007, 10.122, 12.57], [10.385, 8.68, 11.076], [1.297, 8.66, 10.26], [8.571, 9.499, 8.767], [10.389, 3.931, 8.615], [4.66, 7.987, 10.739], [7.846, 1.099, 10.178], [7.216, 3.658, 10.44], [1.883, 7.137, 10.392], [9.656, 1.791, 14.661], [9.216, 4.729, 5.973], [3.746, 9.859, 6.439], [6.428, 7.874, 8.3], [5.076, 3.48, 5.811], [2.205, 9.547, 5.899], [0.645, 10.102, 5.743], [0.906, 2.618, 6.074], [0.977, 9.071, 8.71], [0.717, 1.18, 5.271], [1.972, 4.853, 11.925], [3.995, 2.358, 6.34], [5.842, 6.102, 6.378], [2.51, 2.918, 5.948], [4.596, 0.791, 8.722], [4.794, 1.089, 10.286], [0.59, 2.769, 7.694], [10.373, 3.712, 5.397], [2.249, 9.808, 10.836], [10.183, 8.895, 5.048], [5.963, 8.593, 12.914], [4.654, 3.688, 10.205], [3.544, 7.607, 13.232], [9.732, 4.667, 22.13], [4.192, 2.919, 19.543], [8.046, 4.841, 18.641], [6.193, 1.897, 15.369], [0.983, 0.532, 22.423], [6.232, 8.44, 23.52], [2.728, 3.194, 23.522], [6.232, 9.914, 22.131], [0.97, 0.413, 16.302], [9.798, 1.875, 19.707], [6.231, 1.942, 21.937], [0.89, 0.766, 20.292], [4.456, 0.569, 20.377], [4.48, 1.897, 23.895], [0.981, 1.902, 23.895], [2.914, 0.254, 18.186], [5.994, 1.835, 19.834], [9.731, 3.196, 23.522], [2.733, 9.917, 22.136], [9.837, 7.618, 19.761], [6.228, 3.192, 23.522], [0.963, 6.026, 20.293], [0.981, 7.15, 23.896], [9.734, 8.445, 23.524], [4.617, 9.571, 17.924], [2.732, 1.944, 21.937], [4.969, 9.047, 15.881], [4.481, 0.53, 22.422], [4.479, 5.779, 22.416], [7.989, 10.09, 18.204], [6.234, 7.19, 21.933], [4.563, 6.003, 20.26], [7.977, 1.897, 23.893], [1.287, 9.386, 17.582], [6.38, 6.06, 18.202], [2.747, 1.556, 19.745], [7.982, 7.147, 23.889], [0.98, 5.784, 22.419], [6.339, 7.406, 19.801], [0.977, 4.344, 23.949], [9.626, 3.826, 19.496], [0.59, 4.432, 16.64], [6.507, 8.599, 17.958], [4.48, 4.338, 23.943], [0.82, 4.758, 18.582], [2.659, 5.627, 18.367], [9.737, 1.946, 21.939], [2.732, 8.443, 23.522], [4.553, 8.476, 19.651], [6.642, 3.569, 19.206], [1.401, 2.777, 18.688], [7.998, 0.897, 20.18], [7.98, 4.34, 23.945], [7.993, 6.1, 20.314], [9.734, 9.917, 22.135], [6.071, 0.625, 18.217], [9.806, 9.168, 18.166], [6.23, 4.664, 22.13], [2.867, 7.174, 19.698], [7.948, 10.417, 16.087], [4.483, 7.145, 23.889], [2.73, 7.194, 21.935], [9.742, 7.196, 21.936], [9.753, 6.24, 18.22], [7.98, 5.779, 22.418], [8.996, 1.485, 17.89], [2.728, 4.666, 22.134], [7.981, 0.529, 22.422], [4.483, 9.587, 23.947], [7.98, 9.589, 23.948], [0.984, 9.592, 23.952], [8.063, 2.249, 16.016], [10.347, 10.027, 14.556], [8.041, 8.637, 19.902], [7.995, 10.081, 13.037], [7.997, 3.594, 14.346], [1.653, 5.873, 14.418], [0.96, 8.193, 15.98], [4.737, 5.726, 15.676], [1.236, 8.447, 19.543], [6.296, 10.381, 14.652], [3.079, 7.267, 15.318], [6.383, 7.127, 16.238], [8.234, 7.077, 15.458], [3.792, 3.144, 16.623], [4.591, 4.545, 18.181], [4.786, 3.572, 14.697], [3.062, 8.176, 17.603], [10.176, 6.356, 15.552], [7.98, 4.019, 16.876], [1.751, 2.559, 16.237], [2.539, 3.414, 14.201]]}, "structure_after_r2SCAN": {"cell_angstrom": [10.5, 10.5, 29.0], "elements": "Si Si Si O O Si O Si O O O O O Si O Si O Si O O O Si O O Si O O O O O Si Si Si O Si Si O Si O O O O Si O Si O O O O O Si Si O O O Si Si O O O Si O O Si O O O O O O O O O O Hf O Hf Hf Hf O O Hf O O O O O O Hf Hf O Hf Hf O O Hf Hf O O Hf Hf Hf O O O Hf O Hf O Hf Hf O O O O O Hf O O Hf O O O O O O O O O O Hf O O O O O Hf O O Hf O O O Hf Gd O O O O O O O Sm Gd Sm O O Gd Sm O Sm O Gd O", "tags": "01111111100001010101110111110010001100111110011111000000000100001001011121112222112112211221212212122121211122121112112211112121121122212122222111111111111111111111", "positions_angstrom": [[6.223, 4.49, 6.416], [6.048, 4.291, 9.581], [8.407, 2.548, 10.57], [2.814, 1.807, 11.565], [10.235, 7.825, 13.392], [1.156, 5.752, 10.671], [0.963, 4.912, 9.299], [9.741, 7.516, 11.932], [10.174, 6.107, 11.249], [4.187, 0.811, 5.766], [7.568, 8.087, 5.868], [6.368, 3.982, 7.944], [7.666, 4.291, 5.668], [4.354, 8.522, 12.288], [9.73, 7.758, 7.349], [4.381, 2.249, 11.274], [4.166, 2.169, 7.96], [9.25, 3.095, 13.411], [9.373, 4.705, 7.603], [9.046, 2.348, 12.009], [5.151, 2.265, 12.677], [2.45, 0.297, 12.136], [4.89, 8.663, 6.221], [1.298, 0.197, 13.212], [7.306, 8.912, 12.106], [6.004, 5.937, 9.864], [8.101, 7.545, 11.818], [6.774, 9.134, 10.434], [3.679, 10.112, 8.059], [10.27, 10.38, 7.076], [7.309, 10.354, 9.283], [9.988, 9.17, 8.09], [6.169, 7.696, 6.676], [6.127, 0.39, 8.241], [5.902, 7.561, 9.81], [1.5, 4.587, 13.34], [9.416, 6.224, 5.319], [9.2, 7.764, 5.814], [9.624, 3.041, 9.676], [-0.114, 4.256, 13.335], [3.937, 10.101, 12.574], [10.293, 8.691, 10.931], [1.267, 8.679, 10.245], [8.571, 9.499, 8.767], [10.389, 3.931, 8.615], [4.622, 8.0, 10.701], [7.812, 1.112, 10.117], [7.286, 3.699, 10.427], [1.881, 7.174, 10.339], [9.68, 2.023, 14.572], [9.216, 4.729, 5.973], [3.746, 9.859, 6.439], [6.428, 7.874, 8.3], [5.076, 3.48, 5.811], [2.205, 9.547, 5.899], [0.645, 10.102, 5.743], [0.906, 2.618, 6.074], [0.977, 9.071, 8.71], [0.717, 1.18, 5.271], [1.946, 4.902, 11.788], [3.995, 2.358, 6.34], [5.842, 6.102, 6.378], [2.51, 2.918, 5.948], [4.596, 0.791, 8.722], [4.783, 0.974, 10.289], [0.59, 2.769, 7.694], [10.373, 3.712, 5.397], [2.206, 9.815, 10.839], [10.183, 8.895, 5.048], [5.914, 8.563, 12.885], [4.739, 3.583, 10.308], [3.49, 7.563, 13.159], [9.682, 4.806, 21.682], [4.178, 3.126, 19.23], [7.992, 5.07, 18.202], [6.12, 2.289, 15.374], [0.933, 0.671, 21.975], [6.182, 8.579, 23.072], [2.678, 3.332, 23.075], [6.182, 10.053, 21.683], [0.716, 0.448, 16.086], [9.788, 2.081, 19.335], [6.182, 2.08, 21.49], [0.86, 0.9, 19.87], [4.413, 0.717, 19.896], [4.43, 2.036, 23.448], [0.932, 2.041, 23.448], [2.798, 0.522, 17.763], [5.939, 2.068, 19.415], [9.682, 3.334, 23.075], [2.683, 10.056, 21.689], [9.718, 7.784, 19.384], [6.179, 3.331, 23.074], [0.936, 6.142, 19.894], [0.932, 7.289, 23.448], [9.685, 8.584, 23.076], [4.528, 9.863, 17.69], [2.682, 2.083, 21.489], [4.814, 9.502, 15.647], [4.432, 0.669, 21.974], [4.43, 5.917, 21.968], [7.904, 10.31, 17.85], [6.185, 7.329, 21.486], [4.479, 6.14, 19.813], [7.928, 2.036, 23.446], [1.186, 9.526, 17.346], [6.371, 6.3, 17.789], [2.705, 1.77, 19.363], [7.933, 7.286, 23.441], [0.931, 5.922, 21.972], [6.272, 7.604, 19.391], [0.928, 4.483, 23.501], [9.516, 4.011, 19.097], [0.527, 4.433, 16.336], [6.402, 8.848, 17.636], [4.43, 4.477, 23.496], [0.749, 4.919, 18.218], [2.539, 5.874, 17.876], [9.688, 2.085, 21.491], [2.683, 8.581, 23.074], [4.486, 8.626, 19.334], [6.637, 3.654, 18.474], [1.295, 2.965, 18.448], [7.956, 1.079, 19.766], [7.93, 4.478, 23.497], [7.955, 6.267, 19.884], [9.684, 10.056, 21.688], [6.024, 0.836, 17.86], [9.692, 9.35, 17.879], [6.181, 4.803, 21.682], [2.794, 7.344, 19.299], [7.86, 10.703, 15.761], [4.433, 7.284, 23.441], [2.681, 7.333, 21.488], [9.692, 7.335, 21.489], [9.718, 6.413, 17.83], [7.931, 5.918, 21.97], [8.949, 1.721, 17.542], [2.679, 4.805, 21.686], [7.932, 0.667, 21.975], [4.434, 9.726, 23.499], [7.93, 9.728, 23.5], [0.934, 9.731, 23.505], [8.035, 2.541, 15.814], [10.011, 9.963, 14.477], [7.942, 8.803, 19.551], [7.946, 10.13, 12.865], [7.87, 3.634, 13.973], [1.587, 5.885, 14.275], [0.799, 8.252, 15.826], [4.631, 5.858, 15.547], [1.129, 8.576, 19.25], [6.023, 10.881, 14.275], [2.859, 7.33, 15.25], [6.241, 7.525, 15.769], [8.215, 7.659, 15.145], [3.62, 3.239, 16.373], [4.532, 4.776, 17.79], [4.644, 3.793, 14.528], [2.993, 8.419, 17.359], [9.924, 6.308, 15.307], [8.264, 4.466, 16.361], [1.565, 2.53, 15.958], [2.386, 3.387, 13.941]]}, "notes_on_the_results": {"known_limit": "Where our DFT code holds a lanthanide's 4f shell in the core, it uses pslibrary's PAW files with an added f projector. That projector was set by agreement with VASP, so a repeat in VASP isn't wholly independent. "}, "run_times": ["melt and quench of 2 cells with the learned potential PET-MAD, 64 runs (164 atoms): 3,923 to 6,856 s each on 4 vCPUs (AMD EPYC).", "r²SCAN relaxation in VASP, 127 runs (164 atoms): 1,276 to 7,498 s each on 16 vCPUs (AMD EPYC, Intel Xeon).", "HSE06 single point in VASP, 4 runs (164 atoms): 1,474 to 2,266 s each on 16 vCPUs (AMD EPYC)."]}